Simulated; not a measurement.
{"formula": "Cs2Ag2ZrS4", "space_group": "C222", "property": "refractive index and optical absorption", "method": {"name": "r²SCAN+rVV10 by independent particles, moved to HSE06's gap, without excitons, local fields, phonons or spin–orbit coupling", "program": "dft", "known_error": "In our tests on 54 crystals with direct gaps over 1.2 eV, it missed the refractive index measured below the gap by 3% on average, while Abbe numbers were about a quarter too high, and absorption near the edge was often only half the measured."}, "notes": ["The onsets share the error of HSE06's gap. In our tests on nine compounds of Cu with an early transition metal, HSE06 was usually too wide, by 0.3 eV on average, and in two such oxides of Ag it was within 0.25.", "The remaining notes are on the crystal's structure and ground state.", "r²SCAN+rVV10 puts Cu's and Ag's filled d levels too high, so such a compound's gap is typically 0.6 to 1.1 eV too narrow, and can close."], "structure": {"cell": {"a": 6.103, "b": 13.83, "c": 6.093}, "sites": [["Cs", "4k", 0.25, 0.25, 0.2725], ["Ag", "2a", 0, 0, 0], ["Ag", "2c", 0.5, 0, 0.5], ["Zr", "2b", 0, 0.5, 0], ["S", "8l", 0.2291, 0.3977, 0.7723]], "relaxed_in": "r²SCAN+rVV10", "starting_structure": "a calculated one, made by putting other elements into a structure from the Materials Project or the Crystallography Open Database and relaxing it with the learned potential PET-OMat"}, "values": {"refractive_index_at_long_wavelengths": 2.19, "electronic_permittivity": 4.8, "refractive_index_at_589_nm": 2.3, "refractive_index_at_589_nm_by_polarisation": {"along a": 2.33, "along b": 2.25, "along c": 2.32}, "birefringence_at_long_wavelengths": 0.07, "birefringence_at_589_nm": 0.083, "abbe_number": 14, "onset_of_direct_absorption_at_1_per_μm_eV": 3.68, "onset_above_band_gap_eV": 0.59, "onset_of_direct_absorption_at_10_per_μm_eV": 3.87, "direct_absorption_at_589_nm_per_μm": 0, "efficiency_of_an_ideal_solar_cell_0.5_μm_thick_by_direct_absorption_percent": 0.5}, "ground_state": {"method": "r²SCAN+rVV10", "program": "dft", "energy_above_hull_meV_per_atom": 3, "magnetic_order": "none"}, "notes_on_the_results": {"notes": ["Every transition is moved up by 0.68 eV, which makes the least direct gap 3.64 eV, as in HSE06. The band gap in HSE06 is 3.08 eV, and without phonons nothing is absorbed between the two.", "The transition across r²SCAN+rVV10's least direct gap, at Γ, is allowed: its Kane energy 2|p|²/m is 1.10 eV, as a mean over polarisations (0.00 along a, 3.3 along b and 0.00 along c).", "The polarisations' onsets lie close together: their spread, from where one reaches 1 per μm to where all do, is 0.07 eV.", "Up to 11 eV, the mean ε₂, smoothed by 0.1 eV, has peaks of 7.0 at 4.6 eV, 6.0 at 5.6 eV and 5.2 at 8.5 eV.", "Sunlight (AM1.5G) offers 1.4 mA/cm² above the band gap of 3.08 eV, of which a film 500 nm thick on a mirror, with no reflection at its front, absorbs 0.2 by direct transitions. With only the radiative loss of a perfect absorber with that gap, a film's efficiency would be 0.5%. With so indirect a gap a real film also absorbs with a phonon's help, as silicon does, and could be far more efficient."]}, "run_times": {"this_property": ["HSE06 single point with band energies (9 atoms, 36 k-points, bands at 3 k-points): 15 s on 16 vCPUs (AMD EPYC).", "r²SCAN+rVV10 single point with independent-particle optics (9 atoms, 64 k-points, 32-point k-mesh for the optics, 97 bands, k·p interpolation between the k-points): 96 s on 4 vCPUs (Intel Xeon).", "r²SCAN+rVV10 single point with independent-particle optics (9 atoms, 64 k-points, 1 k-point for the optics, 25 empty bands): 42 s on 4 vCPUs (Intel Xeon).", "Together these used 13 vCPU-minutes."]}}